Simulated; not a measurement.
{"formula": "AgInGaBi", "space_group": "F-43m", "property": "plasma frequency and Fermi velocity", "method": {"name": "r²SCAN", "program": "The DFT code and BoltzTraP2 26.3.1", "known_error": "In our tests on 28 metals, its plasma frequencies missed the measured ones by 13% in the median and were mostly too high, most of all in the magnets Fe and FeSn, at 1.7 and 2.6 times the measured."}, "notes": ["BoltzTraP2 interpolated the bands from 455 irreducible k-points. The sums over the Fermi surface are at 300 K, without spin–orbit coupling. The plasma frequency is Drude's, unscreened. All electrons are taken to have one mean free path λ, which isn't calculated. Correlations that make electrons heavier are left out."], "structure": {"cell": {"a": 7.257}, "sites": [["Ag", "4a", 0, 0, 0], ["In", "4c", 0.25, 0.25, 0.25], ["Ga", "4b", 0.5, 0.5, 0.5], ["Bi", "4d", 0.75, 0.75, 0.75]], "relaxed_in": "r²SCAN", "starting_structure": "a calculated one from the Alexandria database"}, "values": {"plasma_frequency_eV": 4.38, "rms_fermi_velocity_1e5_m_per_s": 9.14, "resistivity_times_mean_free_path_1e-16_ohm_m2": 25.7}, "ground_state": {"method": "r²SCAN", "program": "dft", "energy_above_hull_meV_per_atom": 209, "magnetic_order": "none"}, "notes_on_the_results": {"notes": ["On their own k-mesh, these sums have 0.21 states per eV and atom at the Fermi level."]}, "run_times": {"this_property": ["r²SCAN single point with band energies, 7 runs (4 atoms, 8×8×8 k-mesh): from 7 s (bands at 84 k-points) to 43 s (bands at 455 k-points) on 4 vCPUs, summing to 3.6 min.", "BoltzTraP2, band interpolation and Boltzmann transport, 4 runs (4 atoms, 4 bands): from 8 s (35 irreducible k-points) to 12 s (455 irreducible k-points) on 4 vCPUs (AMD EPYC), summing to 41 s.", "Together these used 17 vCPU-minutes."]}}